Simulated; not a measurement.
{"formula": "MgZn3S4", "space_group": "P-43m", "property": "point defect", "of": {"defect": "interstitial H"}, "method": {"name": "r²SCAN supercell at one k-point, searched from several starting structures in PBEsol, corrected for its size, and set against HSE06's band edges", "program": "VASP 6.6.1, with our DFT code for the band edges and the permittivity, and pydefect 0.10.1 for the correction", "known_error": "Hydrogen's levels were 0.07 eV from measured ones on average in eight semiconductors, though in wide gaps it came out deep where a shallow state is also seen; formation energies were 0.5 eV off for Schottky and Frenkel pairs, nearly all in halides, and a like calculation of neutral oxygen vacancies was 0.8 eV off."}, "notes": ["Charges from +1 to −1 were calculated, in a supercell of 48 atoms whose images lie 9.5 Å apart. There, at one mean-value k-point, away from Γ, VASP relaxed ten defect structures with PBEsol, and then, with r²SCAN, the best at each charge that the defect held. A relaxation stops, often at its first step in the second functional, once it is predicted to gain under 4 meV more in the first or 8 meV in the second, and that gain is counted. One that runs out of steps may have up to 50 meV left. The size correction (after Kumagai and Oba) uses a static permittivity of 8.0.", "H₂ is taken as no richer than at 1000 K and 1 bar, and all else is at 0 K. Steam and hydrogen's other gaseous compounds are counted only as solids at 0 K, so in a crystal that hydrogen reduces easily the true formation energy is higher.", "Only its likeliest places were calculated, so a lower one may have been missed. Only the nearest neighbours are listed, so longer bonds may be left out. HSE06 often makes so wide a gap too narrow, by a few tenths of an eV or, in the widest, by over 2 eV, so levels may lie further from one edge or both than is given, and one just inside the true gap may be missed. The edges' error also passes into the formation energies of charged states, and of those with a shallow or localised carrier.", "The remaining notes are on the crystal's structure and ground state.", "The gap in r²SCAN is typically 20 to 30% too narrow, by our tests."], "structure": {"cell": {"a": 5.458}, "sites": [["Mg", "1a", 0, 0, 0], ["Zn", "3c", 0, 0.5, 0.5], ["S", "4e", 0.2562, 0.2562, 0.2562]], "relaxed_in": "r²SCAN", "starting_structure": "a calculated one from the Materials Project"}, "values": {"host_band_gap_eV": 3.57, "stable_charges": [1, -1], "transition_levels": [{"charges": "+1/-1", "above_valence_band_eV": 2.26, "below_conduction_band_eV": 1.31}], "formation_energy_with_fermi_level_at_valence_band_top_eV": {"+1": 0.13, "-1": 4.66}, "formation_energy_with_fermi_level_in_mid_gap_eV": 1.92, "growth_for_these_energies": {"favours_the_defect": "most", "chemical_potentials_from_elements_at_0_K_eV": {"H": -0.71}, "in_equilibrium_with": ["H₂ gas at 1000 K and 1 bar"]}}, "ground_state": {"method": "r²SCAN", "program": "our DFT code", "energy_above_hull_meV_per_atom": 19, "magnetic_order": "none"}, "notes_on_the_results": {"notes": ["Aligned by the mean electrostatic potential, HSE06's valence-band top lies 0.46 eV below r²SCAN's, and its conduction-band bottom 0.17 eV above r²SCAN's, whose gap is 2.94 eV with the supercell's settings. Unless it is said below, a deep level stays put while those edges move, so its depth changes by that edge's shift.", "The level (+1/−1) takes more than one electron at once (negative U), and there the charge 0 lies 0.30 eV higher with its electron self-trapped (and its self-interaction taken out).", "At a charge of +1, it has 1 S at 1.36 Å, and one Zn atom has moved 0.7 Å away from it. At a charge of −1, it has 2 Zn at 1.84 to 1.89 Å and 1 Mg at 2.02 Å.", "The following capture's numbers are only for information, and aren't settled, since one of its two states is never stable. At a charge of 0 the defect can capture a hole from the valence-band top, which frees 2.57 eV. The atoms then move, by 3.7 amu^½ Å in mass-weighted distance, and give 1.30 eV to phonons, so the emission peaks at 1.26 eV. Of that relaxation, 0.14 eV is the correction for the cell's size, mostly for the ions' polarisation beyond it. The motion and its forces are only those within the cell. By the forces that set off that motion, the phonons' mean energy is 145 meV, and so the Huang–Rhys factor is 9.0. That makes the band 1.02 eV wide at half its height in the cold, and 1.03 eV at 300 K. The two states' parabolas cross 0.31 eV up, which is the classical barrier to capture without light. Any error in HSE06's gap passes into these energies. This capture is at the level (+1/0), 2.57 eV above the valence-band top and 1.00 eV below the conduction-band bottom. That isn't among the levels above, since the state at a charge of 0 misses being stable by 0.30 eV where it comes nearest. In that state the electron traps itself. 35% of its orbital is on one S, with 23% on one Zn and 14% on one H nearby. The S's bond to H, of 1.36 Å, lengthens by 0.32 Å, its 2 bonds to Zn, of 2.41 Å, shorten by 0.09 Å, and its bond to Mg, of 2.49 Å, shortens by 0.09 Å. The S moves 0.26 Å relative to those neighbours. Of the atoms that hold it, one H and one Zn close from 2.17 to 1.64 Å.", "With the Fermi level at the valence-band top, the formation energy is 2.70 eV at a charge of 0. By these runs that charge is never stable."]}, "run_times": {"this_property": ["Our DFT code, r²SCAN single point (8 atoms, 54 k-points): 6 s on 4 vCPUs (AMD EPYC).", "Our DFT code, HSE06 single point with band energies (8 atoms, 54 k-points, bands at 1 k-point): 13 s on 16 vCPUs (AMD EPYC).", "Our DFT code, r²SCAN single point with band energies (8 atoms, 108 k-points, bands at 4 k-points): 4 s on 4 vCPUs (AMD EPYC).", "Our DFT code, r²SCAN DFPT Γ-point phonons, permittivity and Born charges with their ground state (8 atoms, 5×5×5 k-mesh, further k-points of its own for the field's response): 27 s on 16 vCPUs (Intel Xeon).", "pydefect, finite-size charge corrections, 14 runs: 2 to 3 s each on 4 vCPUs (Intel Xeon), summing to 31 s.", "Its runs, timed or not, include those on the perfect crystal, and any on an element, but not those behind its hull of competing phases."]}}